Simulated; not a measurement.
{"formula": "BaGaSn2", "space_group": "P2_1/m", "property": "relaxed structure and formation energy", "method": {"name": "r²SCAN", "program": "dft", "known_error": "On alloys and other crystals with few anions or none in our tests, it missed measured formation enthalpies by 0.05 eV per atom and volumes by 1.5% on average. Its competing phases and elements may have used any of our builds. Put on one zero, their energies agreed within 0.13 meV per atom in nine of ten, but about one magnetic run in fifty ended in another state."}, "notes": ["A learned potential took the relaxation's first steps, and DFT finished it. No distortion of lower symmetry was looked for, except any that an order of spins or orbitals brings, so the crystal may be unstable against one.", "The values with spin–orbit coupling rest on a further run, with no atom moved. All the others leave it out.", "The hull is built from a list of measured and predicted phases of these elements, in the same method. Most of those were relaxed by a learned potential and then loosely by DFT, which in a few left the potential's cell as it was.", "The states at the Fermi level are averaged over about 0.1 eV.", "A label such as Sn1 counts that element's sites, in the structure's order.", "The formation energy is relative to bcc Ba, α-Ga and grey Sn.", "Our list of phases has no other structure of this formula, so none was compared.", "r²SCAN puts grey tin, the reference for Sn, about 0.1 eV per atom too far below white tin, the metal (against the real difference in Mehl et al., arXiv:2010.07168). So a metal's formation energy can be about 0.1 eV too high for each Sn atom, as our fit to measured intermetallics also finds, with a wide scatter. That changes its energy above the hull only where elemental Sn is a competing phase."], "values": {"formation_energy_eV_per_atom": -0.514, "energy_above_hull_meV_per_atom": 37, "cohesive_energy_eV_per_atom": 3.36, "band_gap_eV": 0.0, "states_at_fermi_level_per_eV_per_atom": 0.25, "unenhanced_sommerfeld_coefficient_mJ_per_K2_per_mol_of_atoms": 0.59, "density_g_per_cm3": 6.06, "volume_Å3_per_atom": 30.45, "magnetic_order": "none", "formation_energy_with_spin_orbit_eV_per_atom": -0.514, "band_gap_with_spin_orbit_eV": 0.0, "states_at_fermi_level_with_spin_orbit_per_eV_per_atom": 0.25, "dimensions_of_bonding": 3, "is_polar": false, "nearest_neighbours_Å": {"Ga–Sn": 2.73, "Ba–Sn": 3.47}, "neighbours": {"Ba": "9 Sn at 3.47 to 4.09 Å and 5 Ga (2 at 3.65, 2 at 4.06 and 1 at 4.08 Å) [1 more Sn at 4.33 Å]", "Ga": "5 Sn at 2.73 to 3.05 Å and 2 Ba at 3.65 Å", "Sn1": "1 Ga at 2.73 Å, 2 Sn at 2.95 Å and 5 Ba (1 at 3.47, 2 at 3.57 and 2 at 4.09 Å) [1 more Ba at 4.33 Å]", "Sn2": "4 Ga (2 at 2.76, 1 at 2.97 and 1 at 3.05 Å), 4 Sn (2 at 3.50 and 2 at 3.71 Å) and 4 Ba (2 at 3.56, 1 at 3.83 and 1 at 3.97 Å)"}, "lowest_mixture_of_other_formulas": [{"formula": "BaSn2", "space_group": "P-3m1", "share_of_atoms": 0.562, "formation_energy_eV_per_atom": -0.696, "structure_is_from": "the Materials Project"}, {"formula": "BaGa4", "space_group": "I4/mmm", "share_of_atoms": 0.312, "formation_energy_eV_per_atom": -0.509, "structure_is_from": "the Materials Project"}, {"formula": "Sn", "share_of_atoms": 0.125}], "energy_above_that_mixture_meV_per_atom": 37}, "structure": {"cell": {"a": 5.441, "b": 4.719, "c": 9.841, "beta": 105.42}, "sites": [["Ba", "2e", 0.0797, 0.25, 0.2131], ["Ga", "2e", 0.2979, 0.25, 0.6429], ["Sn", "2e", 0.5528, 0.25, 0.9224], ["Sn", "2e", 0.7404, 0.25, 0.5075]], "relaxed_in": "r²SCAN", "before_relaxation": {"source": "a calculated one from the Alexandria database", "space_group": "P2_1/m", "cell": {"a": 5.369, "b": 4.843, "c": 9.882, "beta": 104.65}, "sites": [["Ba", "2e", 0.0825, 0.25, 0.2129], ["Ga", "2e", 0.2966, 0.25, 0.6434], ["Sn", "2e", 0.5531, 0.25, 0.9234], ["Sn", "2e", 0.7391, 0.25, 0.5063]]}}, "notes_on_the_results": {"notes": ["No moments survive from a start with parallel spins."]}, "run_times": {"relaxation_and_ground_state": ["The learned potential PET-MAD, first guess at the structure, which DFT may not use (8 atoms): 10 s on 4 vCPUs (Intel Xeon).", "r²SCAN single point, 3 runs (8 atoms): from 12 s (140 k-points, light settings) to 22 s (140 k-points, spin-polarised, light settings) on 4 vCPUs (AMD EPYC), summing to 50 s.", "r²SCAN single point (8 atoms, 378 k-points): 12 s on 16 vCPUs (AMD EPYC).", "r²SCAN relaxation (8 atoms, 168 k-points, 9 steps): 22 s on 16 vCPUs (AMD EPYC).", "r²SCAN single point with band energies (8 atoms, 196 k-points, bands at 274 k-points): 11 s on 16 vCPUs (AMD EPYC).", "r²SCAN single point with density of states (8 atoms, 90 k-points, 720-point k-mesh for the density of states): 8 s on 16 vCPUs (AMD EPYC).", "r²SCAN+SOC single point with density of states (8 atoms, 90 k-points, 720-point k-mesh for the density of states): 41 s on 16 vCPUs (AMD EPYC).", "Together these used 29 vCPU-minutes."]}}